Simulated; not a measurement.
{"formula": "U4Ni11Ga20", "space_group": "C2/m", "property": "plasma frequency and Fermi velocity", "method": {"name": "r²SCAN", "program": "The DFT code and BoltzTraP2 26.3.1", "known_error": "In our tests on 28 metals, its plasma frequencies missed the measured ones by 13% in the median and were mostly too high, most of all in the magnets Fe and FeSn, at 1.7 and 2.6 times the measured."}, "notes": ["In reality an actinide's 5f bands are much changed by spin–orbit coupling and by correlation, which are left out, so these figures are only a rough guide wherever those bands reach the Fermi level.", "These are the figures of the magnetic order that is given, and can change much with that order.", "The remaining notes are on the crystal's structure and ground state.", "A partly filled 5f shell has several states in r²SCAN, and a calculation can end in one that is up to 0.1 eV per atom above the lowest, with another gap and another ranking of the magnetic orders. In our tests, r²SCAN's volumes for metals with moments on uranium ran from 4% too small to 7% too large.", "DFT can miss strong correlation in the 5f bands of uranium, so the real states at the Fermi level may be quite different.", "r²SCAN can give a metal moments that are too large, or that the real one lacks, and can choose the wrong order."], "caution": "Some of these results are doubtful; see the notes after them.", "structure": {"cell": {"a": 20.748, "b": 4.098, "c": 15.174, "beta": 124.75}, "sites": [["U", "4i", 0.2764, 0, 0.6792], ["U", "4i", 0.3836, 0, 0.1676], ["Ni", "2a", 0, 0, 0], ["Ni", "4i", 0.0051, 0, 0.6913], ["Ni", "4i", 0.1547, 0, 0.3856], ["Ni", "4i", 0.2553, 0, 0.8866], ["Ni", "4i", 0.3705, 0, 0.3984], ["Ni", "4i", 0.4763, 0, 0.8893], ["Ga", "4i", 0.0417, 0, 0.8814], ["Ga", "4i", 0.1008, 0, 0.4947], ["Ga", "4i", 0.1074, 0, 0.1887], ["Ga", "4i", 0.1284, 0, 0.6945], ["Ga", "4i", 0.2038, 0, 0.0032], ["Ga", "4i", 0.2516, 0, 0.2065], ["Ga", "4i", 0.3033, 0, 0.498], ["Ga", "4i", 0.3906, 0, 0.9496], ["Ga", "4i", 0.4357, 0, 0.7049], ["Ga", "4i", 0.4952, 0, 0.4108]], "relaxed_in": "r²SCAN", "starting_structure": "a measured one from the Crystallography Open Database"}, "values": {"plasma_frequency_eV": null, "rms_fermi_velocity_1e5_m_per_s": null, "resistivity_times_mean_free_path_1e-16_ohm_m2": null}, "ground_state": {"method": "r²SCAN", "program": "dft", "energy_above_hull_meV_per_atom": 2, "magnetic_order": "antiferromagnetic"}, "notes_on_the_results": {"notes": ["The sums over the Fermi surface are at 300 K, without spin–orbit coupling. The plasma frequency is Drude's, unscreened. All electrons are taken to have one mean free path λ, which isn't calculated. Correlations that make electrons heavier are left out. The figures below failed a check, so they are only a guide, and aren't given as values.", "The plasma frequency is 1.92 eV along b, 1.34 at 5° from c and 1.01 at 5° from the normal to the bc plane, with a root mean square of 1.47. The root-mean-square velocity is 1.62 × 10⁵ m/s. On their own k-mesh, these sums have 0.48 states per eV and atom at the Fermi level.", "The resistivity times λ is 26.9 × 10⁻¹⁶ Ω m² along b, 55.2 along c and 69.6 normal to the bc plane, with a harmonic mean of 43.1.", "These figures aren't quite converged: between the two densest k-meshes that were used, the lowest, the middle and the highest plasma frequency differ by 0.05, 0.10 and 0.09 eV, and their root mean square by 5%.", "These figures fail our check of the slopes at some points, where the interpolated ones are about 8% too shallow.", "The remaining notes are on the crystal's structure and ground state.", "The ground state's moments on uranium are the spins alone, without the orbital moments that spin–orbit coupling brings. The real moments on uranium, and their order, may be quite different, and in many such metals they vanish."]}, "run_times": {"this_property": ["r²SCAN single point with band energies, 40 runs (70 atoms, 96 k-points, spin-polarised): from 11 min (bands at 133 k-points) to 31 min (bands at 132 k-points) on 16 vCPUs, summing to 12 h.", "BoltzTraP2, band interpolation and Boltzmann transport, 5 runs (70 atoms, 48 bands): from 5 s (43 irreducible k-points) to 35 s (2,243 irreducible k-points) on 4 vCPUs, summing to 63 s.", "Together these used 195 vCPU-hours."]}}